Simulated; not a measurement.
{"formula": "CrVO4", "space_group": "P2_1", "property": "Bader charges", "method": {"name": "r²SCAN+U (U = 1 eV on Cr and 1 eV on V), with Bader's analysis of the density", "program": "our DFT code", "known_error": "In our tests on over 100 crystals, our DFT code's and VASP's mean charges of an element differed by 0.01 e in the median, and by about 0.3 e at most, in perchlorates, where our DFT code's match a calculation with all the electrons."}, "notes": ["Sites are numbered by element in the order of the structure's list, and are given only where an element's atoms differ by 0.05 e or more.", "A Bader charge is not an oxidation state: in a salt it's usually smaller, and in an alloy it also counts how the atoms share the space.", "Our own script averages the atoms' charges, and gives any maximum of the density on a bond between two like atoms of a non-metal or metalloid to those atoms.", "The remaining notes are on the crystal's structure and ground state.", "In our tests on oxides, the gap in r²SCAN with a U missed measured ones by 0.5 eV on average, and was about as often too wide as too narrow.", "r²SCAN+U can choose the wrong magnetic order, or give one to a crystal that really has none."], "values": {"mean_charges_e": {"Cr": 1.93, "V": 2.37, "O": -1.08}, "charges_of_unlike_sites_e": {"O1": -1.1, "O2": -1.1, "O3": -1.08, "O4": -1.03}, "mean_basin_volumes_Å3": {"Cr": 7.7, "V": 6.3, "O": 11.5}}, "structure": {"cell": {"a": 5.339, "b": 4.575, "c": 5.394, "beta": 114.93}, "sites": [["Cr", "2a", 0.0006, 0, 0.25], ["V", "2a", 0.4757, 0.4477, 0.2393], ["O", "2a", 0.1694, 0.6849, 0.1179], ["O", "2a", 0.1693, 0.8158, 0.614], ["O", "2a", 0.3548, 0.1961, 0.4116], ["O", "2a", 0.357, 0.2933, 0.9186]], "relaxed_in": "r²SCAN+U (U = 1 eV on Cr and 1 eV on V)", "starting_structure": "a calculated one from the Alexandria database"}, "ground_state": {"method": "r²SCAN+U", "program": "our DFT code", "energy_above_hull_meV_per_atom": 37, "magnetic_order": "ferromagnetic"}, "notes_on_the_results": {"notes": ["The remaining notes are on the crystal's structure and ground state.", "The crystal's relaxation began in space group P2_1/c with 12 atoms in the primitive cell, and didn't keep that symmetry.", "The crystal lies 37 meV per atom above another structure of this formula, a measured one (COD 1537316) in space group Cmcm.", "The gap depends on the magnetic order: on the k-points of the final runs in r²SCAN+U, an order with opposed spins at +14.2 meV per Cr has a gap about 0.5 eV wider than the given order's."]}, "run_times": {"this_property": ["Our DFT code, r²SCAN+U single point with Bader charges (24 atoms, 160 k-points, spin-polarised): 1.9 min on 16 vCPUs (Intel Xeon)."]}}